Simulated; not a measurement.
{"formula": "Li4Y3SbSe8", "space_group": "R-3m", "property": "effective masses", "method": {"name": "r²SCAN without spin–orbit coupling or phonons, as the bare bands' conductivity masses, averaged over each edge's carriers at 300 K", "program": "The DFT code and BoltzTraP2 26.3.1", "known_error": "In our tests against HSE06 with spin–orbit coupling, r²SCAN's mean masses were 8% off for the electrons of 12 semiconductors and 13% off for the holes of nine, which were mostly too light."}, "notes": ["A carrier's mass is the harmonic mean over directions.", "The distance to the next band is the least at one k-point, among the states within 0.1 eV of the edge.", "Spin–orbit coupling on its heavy atoms can change the masses markedly.", "The calculated cell is nearly 4 copies of a smaller one. That folds the bands, so the next band can be the same one, brought from another wavevector.", "The remaining notes are on the crystal's structure and ground state.", "The gap in r²SCAN is typically 20 to 30% too narrow, by our tests."], "structure": {"cell": {"a": 8.134, "c": 19.474}, "sites": [["Li", "3a", 0, 0, 0], ["Li", "9e", 0.5, 0, 0], ["Y", "9d", 0.5, 0, 0.5], ["Sb", "3b", 0, 0, 0.5], ["Se", "6c", 0, 0, 0.2504], ["Se", "18h", 0.1666, 0.8334, 0.5842]], "relaxed_in": "r²SCAN", "starting_structure": "a calculated one from the Alexandria database"}, "values": {"electron_mass_mₑ": 0.61, "electron_masses_by_direction_mₑ": {"in the ab plane": 0.57, "along c": 0.73}, "electron_density_of_states_mass_mₑ": 1.1, "effective_density_of_conduction_states_at_300_K_per_cm3": 3e+19, "distance_to_the_next_conduction_band_eV": 0.0, "hole_mass_mₑ": 0.6, "hole_masses_by_direction_mₑ": {"in the ab plane": 0.51, "along c": 0.93}, "hole_density_of_states_mass_mₑ": 1.9, "effective_density_of_valence_states_at_300_K_per_cm3": 6.3e+19, "distance_to_the_next_valence_band_eV": 0.92}, "ground_state": {"method": "r²SCAN", "program": "dft", "energy_above_hull_meV_per_atom": 7, "magnetic_order": "none"}, "notes_on_the_results": {"notes": ["Two bands meet at the conduction bottom, to within 5 meV."]}, "run_times": {"this_property": ["r²SCAN single point with band energies (16 atoms, 3×3×3 k-mesh, bands at 19 k-points): 11 s on 4 vCPUs (Intel Xeon).", "r²SCAN single point with band energies, 5 runs (16 atoms, 3×3×3 k-mesh): from 23 s (bands at 137 k-points) to 32 s (bands at 320 k-points) on 16 vCPUs (Intel Xeon), summing to 2.2 min.", "BoltzTraP2, band interpolation and Boltzmann transport (16 atoms, 5 bands, 630 irreducible k-points): 13 s on 4 vCPUs (AMD EPYC).", "Together these used 38 vCPU-minutes."]}}